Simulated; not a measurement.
{"material": "amorphous Tm₀.₈Ta₀.₂O₁.₇ on 4H-SiC", "family": "amorphous insulators on GaN and silicon carbide", "design": {"channel": "4H-SiC", "host": "Tm", "guest": "Ta", "share": 0.2, "nitrogen": 0}, "what": "band alignment of amorphous Tm₀.₈Ta₀.₂O₁.₇ on 4H-SiC(0001)", "method": "The line-up is the mean of 10 stacks in r²SCAN, and the insulator's edges are the median of 6 vibrating cells in dielectric-dependent PBE0. All were quenched with the learned potential PET-MAD. The channel's edges are HSE06's, with spin–orbit coupling. The code is our DFT code, but for the channel's lattice and spin–orbit shift and the permittivity, which are VASP's. The interfaces are abrupt, with no interlayer. A stack has a gap if r²SCAN gives it over 0.3 eV at its one k-point. The others are averaged in, and the barriers are unsound if they are the majority. The optical permittivity is from r²SCAN in VASP.", "check_against_measurements": {"summary": "Barriers for holes were compared with 18 photoemission values from three groups, mostly of simple oxides on GaN. A change of insulator within one group's values was 0.63 eV off, against 1.03 eV for predicting no change, but among the metal oxides alone it was hardly better than predicting no change. Barriers for electrons failed the same check (1.6 eV off, no better than no change), and oxynitrides, the interface's own dipole and the other properties are unchecked.", "properties": {"barrier for holes": {"bar": "missed, with an error in a change of 0.63 eV, where 0.5 was allowed and predicting no change gives 1.03", "least_change_taken_as_resolved": "0.65 eV"}}, "failed": {"barrier for electrons": "an error in a change of 1.63 eV, against a bar of 0.50 and 1.60 for predicting no change"}}, "known_limit": "Against 12 measured cases on GaN and SiC, ten of this method's conduction edges were within about 0.8 eV, as often high as low. MgO's was about 3 eV too low, and that of an oxide of Al and Ti 1.5 eV too high. So a change in the barrier for electrons between insulators was no better than predicting none. Where our DFT code holds a lanthanide's 4f shell in the core, it uses pslibrary's PAW files with an added f projector. That projector was set by agreement with VASP, so a repeat in VASP isn't wholly independent.", "caveats": ["The learned potential treated Tm as Lu. DFT has Tm with its 4f shell in the core, so the edges leave out any 4f levels.", "By our own rule, a cell is partly crystallised if its cations' strongest Bragg peak is over half a perfect crystal's. Glassy ones have 0.15 to 0.4 of it, and some lie between.", "The hybrid's gaps of these glasses can miss those of real films by about 2 eV either way. Silica's is 9.9 eV against a measured 8.9 (Afanas'ev and Stesmans, 2000), and MgO's barriers on GaN are 2.3 eV for holes and 0.1 for electrons, against a measured 1.2 and 2.8 (Supardan and colleagues, 2019)."], "percent_of_stacks_with_a_gap": 100.0, "channel_gap_ev": 3.137, "values": {"electron_barrier_ev": 0.393, "hole_barrier_ev": 2.32, "insulator_gap_ev": 5.85, "density_g_cm3": 9.085, "optical_permittivity": 3.958}, "standard_errors_of_sampling": {"electron_barrier_ev": 0.153, "hole_barrier_ev": 0.142, "insulator_gap_ev": 0.084, "density_g_cm3": 0.074, "optical_permittivity": 0.047}, "partly_crystallised_but_counted_with_the_rest": {"stacks": "3 of 10", "cells_of_the_glass": "0 of 6"}, "definitions": "The barrier for holes is the channel's valence edge less the insulator's, and that for electrons is the insulator's conduction edge less the channel's. By our own rule, the glass's valence edge passes over one filled level for every 20 anions, which in oxides usually puts it 0.2 to 0.7 eV under the highest, and with nitrogen can put it further. Its conduction edge passes over up to as many empty levels that are spread over fewer than ten atoms.", "run_times": ["r²SCAN and HSE06 on the channel's crystal in our DFT code (8 atoms): 8 s on 16 vCPUs (Intel Xeon).", "melt, quench and vibrations of the glass with PET-MAD, 6 runs (97 atoms): 732 to 1,465 s each on 4 vCPUs (AMD EPYC, Intel Xeon).", "r²SCAN relaxation of the glass in our DFT code, 6 runs (97 atoms): 130 to 481 s each on 16 vCPUs (AMD EPYC, Intel Xeon).", "levels of the glass in our DFT code, once with HSE06 and twice with dielectric-dependent PBE0, 6 runs (97 atoms): 181 to 296 s each on 16 vCPUs (AMD EPYC).", "melt and quench of the insulator on the channel with PET-MAD, 10 runs (272 atoms): 606 to 1,728 s each on 16 vCPUs (AMD EPYC, Intel Xeon).", "r²SCAN relaxation of the stack in our DFT code, 10 runs (368 atoms): 291 to 757 s each on 16 vCPUs (Intel Xeon)."]}